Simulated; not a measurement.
{"formula": "Mn3As2", "space_group": "C2/m", "property": "plasma frequency and Fermi velocity", "method": {"name": "r²SCAN", "program": "The DFT code and BoltzTraP2 26.3.1", "known_error": "In our tests on 28 metals, its plasma frequencies missed the measured ones by 13% in the median and were mostly too high, most of all in the magnets Fe and FeSn, at 1.7 and 2.6 times the measured."}, "notes": ["BoltzTraP2 interpolated the bands from 450 irreducible k-points. The sums over the Fermi surface are at 300 K, without spin–orbit coupling. The plasma frequency is Drude's, unscreened. All electrons are taken to have one mean free path λ, which isn't calculated. Correlations that make electrons heavier are left out.", "These are the figures of the magnetic order that is given, and can change much with that order.", "The remaining notes are on the crystal's structure and ground state.", "A non-collinear magnetic order, of which none was calculated, may be lower.", "r²SCAN can give a metal moments that are too large, or that the real one lacks, and can choose the wrong order.", "r²SCAN's large moments on Mn made several metals' volumes over 5% too large in our tests."], "caution": "The crystal's structure or ground state is in some doubt; see the notes after the results.", "structure": {"cell": {"a": 13.318, "b": 3.73, "c": 9.263, "beta": 132.11}, "sites": [["Mn", "2a", 0, 0, 0], ["Mn", "2d", 0, 0.5, 0.5], ["Mn", "4i", 0.1206, 0, 0.4211], ["Mn", "4i", 0.2003, 0, 0.8282], ["As", "4i", 0.2521, 0, 0.316], ["As", "4i", 0.4419, 0, 0.1606]], "relaxed_in": "r²SCAN", "starting_structure": "a calculated one from the Materials Project"}, "values": {"plasma_frequency_eV": 1.98, "rms_fermi_velocity_1e5_m_per_s": 2.96, "resistivity_times_mean_free_path_1e-16_ohm_m2": 41.3, "lowest_plasma_frequency_eV": 1.08, "highest_plasma_frequency_eV": 2.81, "resistivity_times_mean_free_path_along_best_axis_1e-16_ohm_m2": 21.8, "resistivity_times_mean_free_path_along_worst_axis_1e-16_ohm_m2": 106}, "ground_state": {"method": "r²SCAN", "program": "dft", "energy_above_hull_meV_per_atom": 31, "magnetic_order": "antiferromagnetic", "kind_of_order_is_decided_in_this_method": false}, "notes_on_the_results": {"notes": ["The plasma frequency is 2.81 eV along b, 1.63 at 6° from a and 1.08 at 6° from the normal to the ab plane, with a root mean square of 1.98.", "The resistivity times λ is 21.8 × 10⁻¹⁶ Ω m² along b, 57.6 at 4° from a and 106 at 4° from the normal to the ab plane, with a harmonic mean of 41.3.", "The remaining notes are on the crystal's structure and ground state.", "The crystal lies 31 meV per atom above another structure of this formula, one from our own calculations in space group Ibam.", "The magnetic order is undecided, since the lowest states are too close to rank with confidence."]}, "run_times": {"this_property": ["r²SCAN single point with band energies, 6 runs (20 atoms, 320 k-points, spin-polarised): from 52 s (bands at 72 k-points) to 1.7 min (bands at 320 k-points) on 16 vCPUs (AMD EPYC), summing to 8.2 min.", "BoltzTraP2, band interpolation and Boltzmann transport, 3 runs (20 atoms, 14 bands): from 4 s (72 irreducible k-points) to 5 s (450 irreducible k-points) on 4 vCPUs (AMD EPYC), summing to 13 s.", "Together these used 2.2 vCPU-hours."]}}